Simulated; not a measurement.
{"formula": "MgMnF4", "space_group": "C2/c", "property": "band gap and magnetic moments under pressure", "method": {"name": "r²SCAN+U (U = 1.7 eV on Mn), from cells of slightly less and more volume with the shape and atoms relaxed, at 0 K", "program": "dft", "known_error": "In our tests of r²SCAN on nine mostly stiff crystals without moments, the gap's dE/d ln V was on average 1.0 eV from the measured one and its dE/dP 7 meV per GPa, though a soft crystal's error per GPa can be many times that, and those tests say nothing of a magnet's slopes."}, "notes": ["The remaining notes are on the crystal's structure and ground state.", "In our tests on five chlorides and bromides, the gap in r²SCAN with a U was up to 1.5 eV too narrow. We have tested no fluoride, whose gap may be several eV too narrow.", "r²SCAN+U can choose the wrong magnetic order, or give one to a crystal that really has none."], "caution": "Some of these results are doubtful; see the notes after them.", "values": {"gap_slope_with_pressure_meV_per_GPa": null, "gap_slope_with_log_volume_eV": null, "least_direct_gap_slope_with_log_volume_eV": null, "log_moment_slope_with_log_volume": 0.03, "hydrostatic_bulk_modulus_GPa": 83.0}, "structure": {"cell": {"a": 6.903, "b": 10.793, "c": 4.961, "beta": 132.11}, "sites": [["Mg", "4e", 0, 0.0874, 0.25], ["Mn", "4e", 0, 0.6497, 0.25], ["F", "8f", 0.1708, 0.206, 0.1705], ["F", "8f", 0.2359, 0.039, 0.7742]], "relaxed_in": "r²SCAN+U (U = 1.7 eV on Mn)", "starting_structure": "a calculated one from the Alexandria database"}, "ground_state": {"method": "r²SCAN+U", "program": "dft", "energy_above_hull_meV_per_atom": 38, "band_gap_eV": 4.44, "magnetic_order": "antiferromagnetic", "kind_of_order_is_decided_in_this_method": false}, "notes_on_the_results": {"notes": ["With 2% less and more volume (steps of 0.02 in ln V), and the shape and atoms relaxed, in the same magnetic order, the pressure changes by +1.69 and −1.62 GPa, which is a bulk modulus of 83.0 GPa. Each 1% of volume changes a by 0.40%, b by 0.54% and c by 0.20%, and the angles too.", "The r²SCAN+U gap changes by +53 meV when squeezed and by −43 meV when stretched. Those make no single slope. The squeezed side alone gives a dE/d ln V of −2.63 eV and the stretched side −2.16, and neither counts as a result.", "The least direct gap changes by +49 meV when squeezed and by −41 meV when stretched. Those make no single slope. The squeezed side alone gives a dE/d ln V of −2.46 eV and the stretched side −2.03, and neither counts as a result.", "The integral of the spin density's size, which is 0.83 μB per atom, changes by −0.08% when squeezed and by +0.06% when stretched, so d ln m/d ln V is 0.03.", "The remaining notes are on the crystal's structure and ground state.", "Another structure of this formula, one from Alexandria in space group P2_1/c, lies 31 meV per atom below the crystal.", "The magnetic order is undecided, since the lowest states are too close to rank with confidence.", "The gap depends on the order: in r²SCAN+U and on the same k-points, another state, with a net moment of 5.0 μB per formula unit, has a gap that is 0.34 eV narrower."]}, "run_times": {"this_property": ["r²SCAN+U relaxation in a fixed cell, 9 runs (24 atoms, 144 k-points, spin-polarised): from 27 s (2 steps) to 52 s (4 steps) on 16 vCPUs, summing to 5.3 min.", "r²SCAN+U single point with band energies, 3 runs (24 atoms, 144 k-points, bands at 47 k-points, spin-polarised): 12 to 24 s each on 16 vCPUs (AMD EPYC), summing to 58 s.", "Together these used 1.7 vCPU-hours."]}}